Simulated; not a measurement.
{"formula": "Ti6RhCu", "space_group": "I4/mmm", "property": "relaxed structure and formation energy", "method": {"name": "r²SCAN", "program": "dft", "known_error": "On alloys and other crystals with few anions or none in our tests, it missed measured formation enthalpies by 0.05 eV per atom and volumes by 1.5% on average. Its competing phases and elements may have used any of our builds. Put on one zero, their energies agreed within 0.13 meV per atom in nine of ten, but about one magnetic run in fifty ended in another state."}, "notes": ["A learned potential took the relaxation's first steps, and DFT finished it. No distortion of lower symmetry was looked for, except any that an order of spins or orbitals brings, so the crystal may be unstable against one.", "The hull is built from a list of measured and predicted phases of these elements, in the same method. Most of those were relaxed by a learned potential and then loosely by DFT, which in a few left the potential's cell as it was.", "In our tests the cohesive energies of 22 transition metals missed by 0.4 eV per atom on average, and a compound carries its elements' errors in proportion.", "The states at the Fermi level are averaged over about 0.1 eV.", "A label such as Ti1 counts that element's sites, in the structure's order.", "The formation energy is relative to ω-Ti (lower in r²SCAN than its usual form), fcc Rh and fcc Cu.", "Our list of phases has no other structure of this formula, so none was compared."], "values": {"formation_energy_eV_per_atom": -0.247, "energy_above_hull_meV_per_atom": 47, "cohesive_energy_eV_per_atom": 4.93, "band_gap_eV": 0.0, "states_at_fermi_level_per_eV_per_atom": 0.98, "unenhanced_sommerfeld_coefficient_mJ_per_K2_per_mol_of_atoms": 2.32, "density_g_per_cm3": 6.0, "volume_Å3_per_atom": 15.7, "magnetic_order": "none", "dimensions_of_bonding": 3, "is_polar": false, "nearest_neighbours_Å": {"Ti–Cu": 2.67, "Ti–Rh": 2.67, "Ti–Ti": 2.82}, "neighbours": {"Ti1": "12 Ti (8 at 2.82 and 4 at 3.03 Å)", "Ti2": "2 Rh at 2.67 Å, 2 Cu at 2.67 Å and 9 Ti (4 at 2.82, 4 at 3.03 and 1 at 3.18 Å)", "Rh": "8 Ti at 2.67 Å and 4 Cu at 3.03 Å", "Cu": "8 Ti at 2.67 Å and 4 Rh at 3.03 Å"}, "lowest_mixture_of_other_formulas": [{"formula": "Ti2Cu", "space_group": "I4/mmm", "share_of_atoms": 0.375, "formation_energy_eV_per_atom": -0.117, "structure_is_from": "the Materials Project"}, {"formula": "Ti2Rh", "space_group": "I4/mmm", "share_of_atoms": 0.375, "formation_energy_eV_per_atom": -0.667, "structure_is_from": "the Materials Project"}, {"formula": "Ti", "share_of_atoms": 0.25}], "energy_above_that_mixture_meV_per_atom": 47}, "structure": {"cell": {"a": 4.279, "c": 13.718}, "sites": [["Ti", "4e", 0, 0, 0.25], ["Ti", "8g", 0, 0.5, 0.1159], ["Rh", "2a", 0, 0, 0], ["Cu", "2b", 0, 0, 0.5]], "relaxed_in": "r²SCAN", "before_relaxation": {"source": "a calculated one from the Alexandria database", "space_group": "I4/mmm", "cell": {"a": 4.315, "c": 13.671}, "sites": [["Ti", "4e", 0, 0, 0.2501], ["Ti", "8g", 0, 0.5, 0.117], ["Rh", "2a", 0, 0, 0], ["Cu", "2b", 0, 0, 0.5]]}}, "notes_on_the_results": {"notes": ["No lower state came from starting with parallel or opposed spins."]}, "run_times": {"relaxation_and_ground_state": ["The learned potential PET-MAD, first guess at the structure, which DFT may not use (8 atoms): 10 s on 4 vCPUs (Intel Xeon).", "r²SCAN single point, 18 runs: from 5 s (8 atoms, 243 k-points, light settings) to 24 s (16 atoms, 128 k-points, spin-polarised, light settings) on 4 vCPUs (AMD EPYC), summing to 3.8 min.", "r²SCAN relaxation (8 atoms, 288 k-points, 6 steps): 15 s on 4 vCPUs (AMD EPYC).", "r²SCAN single point with band energies (8 atoms, 400 k-points, bands at 172 k-points): 19 s on 4 vCPUs (AMD EPYC).", "Together these used 18 vCPU-minutes."]}}